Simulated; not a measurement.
{"formula": "Sr2CuSi", "space_group": "R3m", "property": "Bader charges", "method": {"name": "r²SCAN+rVV10, with Bader's analysis of the density", "program": "our DFT code", "known_error": "In our tests on over 100 crystals, our DFT code's and VASP's mean charges of an element differed by 0.01 e in the median, and by about 0.3 e at most, in perchlorates, where our DFT code's match a calculation with all the electrons."}, "notes": ["Sites are numbered by element in the order of the structure's list, and are given only where an element's atoms differ by 0.05 e or more.", "A Bader charge is not an oxidation state: in a salt it's usually smaller, and in an alloy it also counts how the atoms share the space.", "Our own script averages the atoms' charges, and gives any maximum of the density on a bond between two like atoms of a non-metal or metalloid to those atoms.", "Electrons between the atoms, as in an electride, count as an atom's unless the density has a maximum there."], "structure": {"cell": {"a": 4.215, "c": 24.457}, "sites": [["Sr", "3a", 0, 0, 0], ["Sr", "3a", 0, 0, 0.1699], ["Cu", "3a", 0, 0, 0.4182], ["Si", "3a", 0, 0, 0.7518]], "relaxed_in": "r²SCAN+rVV10", "starting_structure": "a calculated one from the Alexandria database"}, "values": {"mean_charges_e": {"Sr": 0.91, "Cu": -0.63, "Si": -1.19}, "charges_of_unlike_sites_e": {"Sr1": 1.01, "Sr2": 0.81}, "mean_basin_volumes_Å3": {"Sr": 36.6, "Cu": 21.6, "Si": 30.7}}, "ground_state": {"method": "r²SCAN+rVV10", "program": "our DFT code", "energy_above_hull_meV_per_atom": 19, "magnetic_order": "none"}, "run_times": {"this_property": ["Our DFT code, r²SCAN+rVV10 single point with Bader charges (4 atoms, 2,048 k-points): 33 s on 4 vCPUs (AMD EPYC)."]}}